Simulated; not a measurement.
{"formula": "Ba2MgC6O6N6", "space_group": "R-3", "property": "point defect", "of": {"defect": "N on O's site"}, "method": {"name": "r²SCAN supercell at one k-point, searched from several starting structures in PBEsol, relaxed in VASP, given its energies by single points in our DFT code, corrected for its size, and set against HSE06's band edges", "program": "VASP 6.6.1 for the supercells' structures, with our DFT code for their energies, our DFT code for the band edges and the permittivity, and pydefect 0.10.1 for the correction", "known_error": "This sort of defect wasn't checked systematically, but donors' levels deeper than 0.1 eV were 0.4 eV from measured ones on average, and anion vacancies' 0.6 eV; formation energies were 0.5 eV off for Schottky and Frenkel pairs, nearly all in halides, and a like calculation of neutral oxygen vacancies was 0.8 eV off. All those tests but the oxygen vacancies' had VASP's energies for the supercells, and not our DFT code's. The cells weren't relaxed again in our DFT code, which would usually change the energies only slightly. A capture's relaxation and emission peak are more sensitive to that."}, "notes": ["Charges from +3 to −1 were calculated, in a supercell of 84 atoms whose images lie 9.9 Å apart. There, at one mean-value k-point, away from Γ, VASP relaxed 17 defect structures with PBEsol, and then, with r²SCAN, the best at each charge that the defect held. A relaxation stops, often at its first step in the second functional, once it is predicted to gain under 4 meV more in the first or 8 meV in the second, and that gain is counted. One that runs out of steps may have up to 50 meV left. The size correction (after Kumagai and Oba) uses a static permittivity of 6.9 to 8.7 by axis.", "The remaining notes are on the crystal's structure and ground state.", "The gap in r²SCAN is typically 20 to 30% too narrow, by our tests."], "caution": "Some of these results are doubtful; see the notes after them.", "values": {"host_band_gap_eV": 5.69, "stable_charges": null, "transition_levels": [{"charges": "+2/+1", "above_valence_band_eV": null, "below_conduction_band_eV": null}, {"charges": "+1/0", "above_valence_band_eV": 1.51, "below_conduction_band_eV": 4.19}, {"charges": "0/-1", "above_valence_band_eV": 2.78, "below_conduction_band_eV": 2.92}], "formation_energy_with_fermi_level_at_valence_band_top_eV": {"+3": null, "+2": null, "+1": null, "0": 1.82, "-1": 4.6}, "formation_energy_with_fermi_level_in_mid_gap_eV": 1.75, "growth_for_these_energies": {"chemical_potentials_from_elements_at_0_K_eV": {"N": 0.0, "O": -2.7}, "in_equilibrium_with": ["elemental C", "solid MgO from the Materials Project", "solid BaCO₃ from the Materials Project", "solid BaC₂O₂N₂ from the Materials Project"]}, "unpaired_electrons": {"+2": null, "+1": null, "0": 1, "-1": 0}, "capture_of_a_carrier": {"charge_before": 0, "captures": "electron", "zero_phonon_line_eV": 2.92, "relaxation_energy_eV": 1.02, "mean_phonon_energy_meV": 108, "huang_rhys_factor": null, "classical_barrier_to_nonradiative_capture_eV": 0.88, "emission_peak_if_radiative_eV": 1.89, "emission_width_at_300_K_eV": 0.79}}, "structure": {"cell": {"a": 6.986, "c": 16.975}, "sites": [["Ba", "6c", 0, 0, 0.216], ["Mg", "3a", 0, 0, 0], ["C", "18f", 0.0583, 0.2121, 0.5896], ["O", "18f", 0.0265, 0.7772, 0.0778], ["N", "18f", 0.0595, 0.219, 0.4101]], "relaxed_in": "r²SCAN", "starting_structure": "a measured one from the Crystallography Open Database"}, "ground_state": {"method": "r²SCAN", "program": "our DFT code", "energy_above_hull_meV_per_atom": 2, "magnetic_order": "none"}, "notes_on_the_results": {"notes": ["Aligned by the mean electrostatic potential, HSE06's valence-band top lies 0.60 eV below r²SCAN's, and its conduction-band bottom 0.37 eV above r²SCAN's, whose gap is 4.73 eV with the supercell's settings. Unless it is said below, a deep level stays put while those edges move, so its depth changes by that edge's shift.", "The formation energies and levels are from single points in our DFT code with r²SCAN, at the same k-point, on the structures that VASP relaxed: the perfect cell's and the defect's at charges of +3, +2, +1, 0 and −1. The elements' energies are our DFT code's too, as the chemical potentials are. The structures, the spins, the orbitals that decide which states count and the relaxation that follows a capture are VASP's. So are r²SCAN's own gap and band edges above, and the energy by which the perfect crystal traps a carrier, which therefore compares only roughly with the energies here.", "At a charge of −1, it has 1 C at 1.29 Å and 1 Mg at 2.07 Å, where O had 1 C at 1.29 Å and 1 Mg at 2.12 Å. At a charge of 0, with one unpaired electron and 80% of the atoms' spin on one N, it has 1 C at 1.32 Å, where O had 1 C at 1.29 Å. At a charge of +1, it has 1 C at 1.35 Å and 1 N at 1.42 Å, where O had 1 C at 1.29 Å, and lies 1.4 Å off the site, and one N atom has moved 0.9 Å towards the defect's site. At a charge of +2, with one unpaired electron and 43% of the atoms' spin on one N, it has 1 N at 1.36 Å and 1 C at 1.39 Å, where O had 1 C at 1.29 Å, and lies 1.3 Å off the site, and one N atom has moved 0.9 Å towards the defect's site.", "By these energies the crystal can't form from N₂ and O₂ at 1000 K and 1 bar (−1.03 eV for N and −1.10 eV for O), so the growth that needs the least of those gases is taken, whether or not it is the best.", "At a charge of 0 the defect can capture an electron from the conduction-band bottom, which frees 2.92 eV. The atoms then move, by 2.8 amu^½ Å in mass-weighted distance, and give 1.02 eV to phonons, so the emission peaks at 1.89 eV. Of that relaxation, 0.36 eV is the correction for the cell's size, mostly for the ions' polarisation beyond it. The motion and its forces are only those within the cell. By the forces that set off that motion, the phonons' mean energy is 108 meV, and so the Huang–Rhys factor is 9.5. That makes the band 0.78 eV wide at half its height in the cold, and 0.79 eV at 300 K. The two states' parabolas cross 0.88 eV up, which is the classical barrier to capture without light. Any error in HSE06's gap passes into these energies. Stiff modes rule the phonons' mean energy, and far softer ones the atoms' motion, so that Huang–Rhys factor can't be trusted. The electron is taken from its band's edge, though by this method it first traps itself in this crystal, by 0.45 eV, which would lower the zero-phonon line by as much. In our tests in GaN, this method's emission peaks were 0.15 to 0.9 eV too low.", "With the Fermi level near enough to the valence-band top, or less than 1.09 eV below the conduction-band bottom, its energy is below zero, so it would form until it had pushed the Fermi level back.", "The size correction reaches 2.0 eV, so the energy at a charge of +3 is less sure. Only the nearest neighbours are listed, so longer bonds may be left out. HSE06 often makes so wide a gap too narrow, by a few tenths of an eV or, in the widest, by over 2 eV, so levels may lie further from one edge or both than is given, and one just inside the true gap may be missed. The edges' error also passes into the formation energies of charged states, and of those with a shallow or localised carrier.", "With two or more holes, this defect may have a lower structure than the search found, since the atoms around it can then bond or move in more ways than were tried. So the values that this is likeliest to change aren't given, and the others are for the structures that were found."]}, "run_times": {"this_property": ["Our DFT code, r²SCAN single point (21 atoms, 50 k-points): 9 s on 4 vCPUs (AMD EPYC).", "Our DFT code, HSE06 single point with band energies (21 atoms, 3×3×3 k-mesh, bands at 2 k-points): 35 s on 16 vCPUs (AMD EPYC).", "Our DFT code, r²SCAN single point with band energies (21 atoms, 98 k-points, bands at 4 k-points): 12 s on 4 vCPUs (AMD EPYC).", "Our DFT code, r²SCAN DFPT Γ-point phonons, permittivity and Born charges with their ground state (21 atoms, 50 k-points, further k-points of its own for the field's response): 28 s on 16 vCPUs (AMD EPYC).", "pydefect, finite-size charge corrections, 20 runs: 2 to 3 s each on 4 vCPUs, summing to 43 s.", "Our DFT code, r²SCAN single point, 6 runs (84 atoms, 1 k-point): from 18 s (charged cell) to 44 s (spin-polarised) on 4 vCPUs (Intel Xeon), summing to 2.9 min.", "Its runs, timed or not, include those on the perfect crystal, and any on an element, but not those behind its hull of competing phases."]}}